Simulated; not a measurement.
{"formula": "Pd3Au2Bi", "space_group": "Cmmm", "property": "plasma frequency and Fermi velocity", "method": {"name": "r²SCAN", "program": "The DFT code and BoltzTraP2 26.3.1", "known_error": "In our tests on 28 metals, its plasma frequencies missed the measured ones by 13% in the median and were mostly too high, most of all in the magnets Fe and FeSn, at 1.7 and 2.6 times the measured."}, "notes": ["BoltzTraP2 interpolated the bands from 820 irreducible k-points. The sums over the Fermi surface are at 300 K, without spin–orbit coupling. The plasma frequency is Drude's, unscreened. All electrons are taken to have one mean free path λ, which isn't calculated. Correlations that make electrons heavier are left out."], "caution": "The crystal's structure or ground state is in some doubt; see the notes after the results.", "values": {"plasma_frequency_eV": 4.48, "rms_fermi_velocity_1e5_m_per_s": 5.87, "resistivity_times_mean_free_path_1e-16_ohm_m2": 15.6, "lowest_plasma_frequency_eV": 3.66, "highest_plasma_frequency_eV": 5.43, "resistivity_times_mean_free_path_along_best_axis_1e-16_ohm_m2": 11.2, "resistivity_times_mean_free_path_along_worst_axis_1e-16_ohm_m2": 22.5}, "structure": {"cell": {"a": 4.194, "b": 12.58, "c": 3.98}, "sites": [["Pd", "2a", 0, 0, 0], ["Pd", "4i", 0, 0.3324, 0], ["Au", "4j", 0, 0.1735, 0.5], ["Bi", "2c", 0.5, 0, 0.5]], "relaxed_in": "r²SCAN", "starting_structure": "a calculated one from the Alexandria database"}, "ground_state": {"method": "r²SCAN", "program": "dft", "energy_above_hull_meV_per_atom": 34, "magnetic_order": "none"}, "notes_on_the_results": {"notes": ["The plasma frequency is 5.43 eV along c, 4.15 along a and 3.66 along b, with a root mean square of 4.48. On their own k-mesh, these sums have 0.39 states per eV and atom at the Fermi level.", "The resistivity times λ is 11.2 × 10⁻¹⁶ Ω m² along c, 17.0 along a and 22.5 along b, with a harmonic mean of 15.6.", "The remaining notes are on the crystal's structure and ground state.", "Another structure of this formula, one from Alexandria in space group P-3m1, lies 12 meV per atom below the crystal."]}, "run_times": {"this_property": ["r²SCAN single point with band energies (6 atoms, 400 k-points, bands at 132 k-points): 19 s on 4 vCPUs (Intel Xeon).", "r²SCAN single point with band energies, 4 runs (6 atoms, 400 k-points): from 8 s (bands at 318 k-points) to 12 s (bands at 820 k-points) on 16 vCPUs (AMD EPYC), summing to 40 s.", "BoltzTraP2, band interpolation and Boltzmann transport, 3 runs (6 atoms, 4 bands): from 6 s (132 irreducible k-points) to 8 s (820 irreducible k-points) on 4 vCPUs (AMD EPYC), summing to 22 s.", "Together these used 13 vCPU-minutes."]}}